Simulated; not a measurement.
{"subject": "Segregation of Ag to the coincidence interface of Mo(110) with Si-terminated 3C-SiC(111)", "series": ["Guests at the coincidence interface of Mo(110) with Si-terminated 3C-SiC(111), in which the guest changes", "Ag at the interfaces of Mo (bcc), in which the other material or the faces that meet changes"], "method": "Plane-wave PAW r²SCAN, at a cutoff of 450 eV, with no spin–orbit coupling, zero-point energy or entropy. The periodic cell has 150 sites and one guest for every 0.84 nm² of the interface, 8.2 Å from its images. Its size is fixed, and its second interface, whose atoms are held, is 13.0 Å away across the Mo. The learned potential PET-MAD proposed forms at the interface from 26 starts. r²SCAN relaxed 7 of those forms, mostly the likeliest to be lowest. The perfect crystal, in a cell of 128 sites, was searched likewise. The starts had the guest both on sites and in holes, and an atom that it replaces goes to the perfect crystal. A guest beside a vacancy wasn't tried, and a large one may lie lower there. Nor was it tried on the sites of the SiC or inside that, where it may lie lower. Relaxations ran to 0.015 eV/Å, looser than the program's default, on 5 k-points with a Gaussian smearing of 0.25 eV. Each energy is a single point on 30 k-points, at a smearing of 0.15 eV, with a search for lower electronic states, extrapolated to no smearing. In those the program solves a few k-points and interpolates to the rest, which isn't its default, and the search's trials take a coarser mesh. The other cells' meshes are about as dense. The other methods are such single points on r²SCAN's lowest structures, scaled to their own volume of Mo: PBEsol (390 eV, lengths × 0.9932) and RPBE (390 eV, lengths × 1.008). Neighbours are an element's atoms up to 1.25 times as far as its nearest. A segregation energy is a form's energy less that of the guest's lowest form in the perfect crystal, so a negative one means that the interface binds it. Whether the guest would dissolve or precipitate isn't tested.", "known_errors": "In our tests on 6 cases at interfaces, twice the area moved the lowest segregation energy by 0.04 eV on average (8% of the mean size, and at most 0.11 eV), and the change in the work of separation by 0.07 eV on average (8% of the mean size, and at most 0.18 eV). Harder searches on other potentials found a form over 0.05 eV lower, in the bulk or at the interface, in none of 20 random cases, and on the faces in 4 of 20. None of those tests had a compound wire or SiO2. ", "lab_check": "Too few measurements could be compared to pass or fail our segregation energies at interfaces. Against the only one, a loosely measured enthalpy at Al's interface with Al₂O₃, r²SCAN bound the guest too weakly, by 57% of the measured size.", "clean_interface": {"method": "r²SCAN", "surface_cells_of_wire_and_partner": [6, 5], "angle_between_their_shortest_lattice_vectors_deg": 19.5, "wire_strain_percent": 0, "partner_principal_strains_percent": [2.3, 0.2], "wire_thickness_A": 13.0, "partner_thickness_A": 10.2, "wire_atoms_in_a_full_layer": 12, "wire_atoms_added_at_the_interface": -2, "wires_outer_layers": [{"atoms": 10, "spacing_from_the_partners_first_layer_A": 1.9}], "pairs_across_the_interface": {"Mo-C": {"shortest_A": 2.52, "within_2.76_A": {"pairs_per_nm2": 11.9, "mean_A": 2.53}}, "Mo-Si": {"shortest_A": 2.52, "within_3.18_A": {"pairs_per_nm2": 35.6, "mean_A": 2.62}}}, "work_of_separation_J_m2": 4.15, "parted_face": "The faces keep the interface's own arrangement or number of atoms, so they aren't both perfect.", "work_of_adhesion_against_a_perfect_face_J_m2": 3.71, "work_of_parting_one_layer_within_the_wire_J_m2": 5.89, "found_by": "learned potentials' searches over translations and the number of the wire's atoms, with the lowest forms relaxed in r²SCAN. The orientation and termination were chosen, and the interface was kept sharp."}, "in_the_perfect_crystal": [{"form": "in place of Mo", "r²SCAN": {"site_without_the_guest": {"neighbours": "14 Mo at a mean 2.91 Å", "Voronoi_volume_A3": 15.6}, "guest_to_neighbours_A": {"Mo": [2.79, 2.79, 2.79, 2.79, 2.79, 2.79, 2.79, 2.79, 3.11, 3.11, 3.12, 3.12, 3.12, 3.12]}, "guest_Voronoi_volume_A3": 16.3, "largest_move_of_the_host_A": 0.06, "guest_Bader_charge_e": -0.61, "guest_Hirshfeld_moment_muB": 0.0}, "PBEsol": {"guest_Hirshfeld_moment_muB": 0.0}, "RPBE": {"guest_Hirshfeld_moment_muB": 0.0}}], "at_the_interface": [{"form": "in place of Mo, 0.9 Å from the plane", "such_places_per_nm2": 2.37, "r²SCAN": {"site_without_the_guest": {"neighbours": "5 Mo at a mean 2.85 Å, 3 Si at a mean 2.63 Å and 1 C at a mean 2.53 Å", "Voronoi_volume_A3": 16.7}, "guest_to_neighbours_A": {"Mo": [2.55, 2.85, 3.03, 3.09, 3.12, 3.19], "Si": [2.6, 2.64, 2.74], "C": [2.63]}, "guest_Voronoi_volume_A3": 17.7, "largest_move_of_the_host_A": 0.2, "guest_Bader_charge_e": -0.3, "guest_Hirshfeld_moment_muB": 0.0, "segregation_energy_eV": -0.87}, "PBEsol": {"guest_Hirshfeld_moment_muB": 0.0}, "RPBE": {"guest_Hirshfeld_moment_muB": 0.0}}, {"form": "in place of Mo, 0.9 Å from the plane", "such_places_per_nm2": 2.37, "r²SCAN": {"site_without_the_guest": {"neighbours": "3 Mo at a mean 2.71 Å, 1 C at a mean 2.53 Å and 3 Si at a mean 2.62 Å", "Voronoi_volume_A3": 16.5}, "guest_to_neighbours_A": {"Mo": [2.56, 2.9, 2.93, 2.97, 3.09, 3.11], "Si": [2.61, 2.61, 2.76], "C": [2.64]}, "guest_Voronoi_volume_A3": 17.3, "largest_move_of_the_host_A": 0.17, "guest_Bader_charge_e": -0.34, "guest_Hirshfeld_moment_muB": 0.0, "segregation_energy_eV": -0.77}}, {"form": "in place of Mo, 1.0 Å from the plane", "such_places_per_nm2": 2.37, "r²SCAN": {"site_without_the_guest": {"neighbours": "6 Mo at a mean 2.93 Å, 1 C at a mean 2.54 Å and 3 Si at a mean 2.63 Å", "Voronoi_volume_A3": 16.4}, "guest_to_neighbours_A": {"Si": [2.55, 2.74, 2.92], "Mo": [2.58, 2.88, 2.9, 2.92, 3.02, 3.09, 3.13, 3.19, 3.21], "C": [2.78]}, "guest_Voronoi_volume_A3": 17.1, "largest_move_of_the_host_A": 0.13, "guest_Bader_charge_e": -0.38, "guest_Hirshfeld_moment_muB": 0.0, "segregation_energy_eV": -0.71}}, {"form": "in place of Mo, 0.9 Å from the plane (the roomiest site)", "such_places_per_nm2": 2.37, "r²SCAN": {"site_without_the_guest": {"neighbours": "1 C at a mean 2.52 Å, 3 Si at a mean 2.62 Å and 8 Mo at a mean 3.00 Å", "Voronoi_volume_A3": 16.7}, "guest_to_neighbours_A": {"Si": [2.59, 2.68, 2.69], "C": [2.64], "Mo": [2.67, 2.69, 2.98, 3.05, 3.05, 3.16, 3.26, 3.29, 3.3]}, "guest_Voronoi_volume_A3": 17.3, "largest_move_of_the_host_A": 0.1, "guest_Bader_charge_e": -0.34, "guest_Hirshfeld_moment_muB": 0.0, "segregation_energy_eV": -0.69}}, {"form": "in place of Mo, 0.9 Å from the plane", "such_places_per_nm2": 2.37, "r²SCAN": {"site_without_the_guest": {"neighbours": "1 C at a mean 2.52 Å, 3 Si at a mean 2.63 Å and 8 Mo at a mean 2.99 Å", "Voronoi_volume_A3": 16.7}, "guest_to_neighbours_A": {"Si": [2.59, 2.76, 2.86], "Mo": [2.64, 2.84, 2.95, 2.96, 2.98, 3.12, 3.16, 3.21, 3.29], "C": [2.76]}, "guest_Voronoi_volume_A3": 17.4, "largest_move_of_the_host_A": 0.13, "guest_Bader_charge_e": -0.38, "guest_Hirshfeld_moment_muB": 0.0, "segregation_energy_eV": -0.65}}, {"form": "in place of Mo, 3.2 Å from the plane (the tightest site)", "such_places_per_nm2": 2.37, "r²SCAN": {"site_without_the_guest": {"neighbours": "13 Mo at a mean 2.90 Å", "Voronoi_volume_A3": 15.9}, "guest_to_neighbours_A": {"Mo": [2.68, 2.7, 2.71, 2.72, 2.78, 2.84, 2.85, 2.92, 3.02, 3.07, 3.07, 3.23, 3.3]}, "guest_Voronoi_volume_A3": 16.4, "largest_move_of_the_host_A": 0.09, "guest_Bader_charge_e": -0.64, "guest_Hirshfeld_moment_muB": 0.0, "segregation_energy_eV": -0.14}}], "lowest_form": {"segregation_energy_eV": {"r²SCAN": -0.87, "PBEsol": -0.73, "RPBE": -0.81}, "agreement": "The methods agree on the sign. In r²SCAN, PBEsol and RPBE the interface binds the guest. They span 0.14 eV, or 16% of the largest."}, "cohesion": {"method": "The cell is parted between its two materials by 13 Å of vacuum, with a dipole correction, and relaxed. The change in the work of separation is the guest's energy on the faces less that in its lowest form at the interface (Rice and Wang's measure), so a positive one strengthens it and a negative one embrittles it. This is ideal brittle parting, with no plasticity, and it matters only as far as the guest gathers there. r²SCAN relaxed 9 of the potential's forms on the faces. Some places that would also draw an added Mo atom out of the perfect crystal aren't counted for an added guest. The two materials stay joined at the cell's second interface.", "lab_check": "This sort missed its lab check, of the sign of a guest's effect on adhesion. With the guest in the lowest form that counted on either face, r²SCAN (in some cases r²SCAN+rVV10) had the right sign in 12 of 13 cases where it lowers a measured adhesion, and in 6 of 11 where it raises one (3 of 11 before we found values on oxides' faces unsound, and stopped counting them). With the guest kept on the wire's face those were 9 of 13 and 9 of 11. Most of the measurements are loose, and a bare face can be far more reactive than a real one.", "doubts": ["Some of these results are doubtful; see the notes after them."], "with_the_guest_on_the_face_of_the_wire": {"form": "in place of Mo, 0.2 Å beyond the outermost plane of the face of Mo", "r²SCAN": {"site_without_the_guest": {"neighbours": "8 Mo at a mean 2.81 Å"}, "guest_to_neighbours_A": {"Mo": [2.8, 2.86, 2.86, 2.9, 2.94, 3.07, 3.13, 3.19]}, "largest_move_of_the_host_A": 0.25, "guest_Bader_charge_e": -0.47, "guest_Hirshfeld_moment_muB": 0.0, "change_in_work_function_eV": 0.01, "segregation_energy_eV": -1.96}, "PBEsol": {"guest_Hirshfeld_moment_muB": 0.0}, "RPBE": {"guest_Hirshfeld_moment_muB": 0.0}, "change_in_work_of_separation_eV_per_guest": {"r²SCAN": -1.09, "PBEsol": -1.16, "RPBE": -1.18}, "at_this_coverage": {"r²SCAN": {"J_m2": -0.21, "percent_of_the_clean_work": -5.0}}, "agreement": "The methods agree on the sign. In r²SCAN, PBEsol and RPBE it lowers the work of separation of the interface. They span 0.09 eV, or 8% of the largest."}, "with_the_guest_on_the_face_of_the_other_material": {"form": "added, 2.0 Å beyond the outermost plane of the face of SiC", "r²SCAN": {"guest_to_neighbours_A": {"Si": [2.6, 2.61, 2.65], "C": [3.19, 3.19, 3.19]}, "largest_move_of_the_host_A": 0.06, "guest_Bader_charge_e": -0.15, "guest_Hirshfeld_moment_muB": 0.34, "change_in_work_function_eV": -0.46, "segregation_energy_eV": -1.83}, "PBEsol": {"guest_Hirshfeld_moment_muB": 0.39}, "RPBE": {"guest_Hirshfeld_moment_muB": 0.35}, "change_in_work_of_separation_eV_per_guest": {"r²SCAN": -0.96, "PBEsol": -1.18, "RPBE": -1.38}, "at_this_coverage": {"r²SCAN": {"J_m2": -0.18, "percent_of_the_clean_work": -4.4}}, "agreement": "The methods agree on the sign. In r²SCAN, PBEsol and RPBE it lowers the work of this parting, which isn't the easiest. They span 0.42 eV, or 30% of the largest."}, "notes_on_the_results": {"doubts": ["In r²SCAN, PBEsol and RPBE, on the faces, the cell without the guest is magnetic, and the guest can change its moments."]}}, "structure": {"about": "The lowest form at the interface, relaxed in r²SCAN, in Å, from the guest outwards. The interface is normal to z.", "cell": [[-2.729, 7.718, 0.0], [-10.914, 0.0, 0.0], [0.109, -0.55, 23.147]], "atoms": "Ag 0.00 0.00 0.00; Mo -0.64 0.51 -2.41; Si 1.69 0.11 1.97; C -0.12 0.11 2.62; Si -1.05 -1.43 1.96; Si -1.02 1.63 1.94; Mo 2.49 -1.39 0.04; Mo -0.30 -3.01 0.02; Mo 0.43 -2.10 -2.22; Mo 2.14 0.43 -2.23; Mo 2.71 1.68 0.03; Mo -2.76 1.71 0.03; Mo -2.96 -1.41 0.04; Mo -0.13 3.29 0.04; Mo -2.30 -2.19 -2.20; Si 1.66 -2.97 1.92; C 2.60 -1.43 2.56; Mo 1.31 3.01 -2.17; C -0.13 -2.98 2.56; C 2.62 1.65 2.55; Mo -1.47 3.02 -2.18; Mo -3.34 0.45 -2.17; Si 1.68 3.18 1.92; C -0.12 3.20 2.54; C -2.85 -1.44 2.58; C -2.84 1.66 2.55; Si -3.74 0.11 1.97; Mo 3.16 -2.20 -2.19; Si -0.10 0.10 4.49; Mo 1.29 -0.84 -4.47; Mo -1.48 -0.80 -4.46; Mo 0.34 1.75 -4.46; Si 4.41 -1.44 1.91; Si 4.44 1.64 1.92; Si -3.78 -2.98 1.93; Si -3.78 3.19 1.94; Mo -5.32 -0.02 0.03; Mo 4.81 0.52 -2.23; C 0.82 -1.45 5.06; Si -0.10 -2.99 4.45; Si 2.63 -1.45 4.45; Mo -2.42 1.77 -4.47; C 0.82 1.65 5.06; C -1.92 0.11 5.06; Si 2.63 1.65 4.44; Si -0.10 3.19 4.44; Mo 3.98 3.06 -2.18; Si -2.83 -1.45 4.46; Si -2.83 1.65 4.45; Mo -4.16 3.02 -2.18; Mo -0.54 -3.40 -4.45; Mo 3.06 1.76 -4.45; C 5.35 0.10 2.55; Mo 2.18 -3.41 -4.45; Mo 3.98 -0.82 -4.46; Mo 5.23 -3.04 0.01; C 3.55 0.11 5.04; Mo -4.19 -0.82 -4.44; C -1.91 -3.00 5.05; C -1.91 3.19 5.06; Mo -5.59 3.21 0.03; Mo -3.29 -3.40 -4.45; Mo 5.87 -2.05 -2.19; C 5.33 -2.99 2.54; Mo -0.57 0.46 -6.67; C 3.55 -3.00 5.04; C -5.58 3.19 2.55; C 3.54 3.19 5.05; Si 5.36 0.10 4.44; Mo 0.34 -2.10 -6.65; Mo -5.11 1.76 -4.45; C -4.64 -1.45 5.05; Mo 2.16 0.47 -6.67; C -4.64 1.64 5.05; Si 0.83 -1.46 6.96; Si 0.83 1.65 6.96; Si -1.90 0.10 6.95; Mo -2.38 -2.12 -6.67; Mo 1.26 3.04 -6.68; Mo 4.91 -3.40 -4.46; Mo -3.30 0.47 -6.67; Mo -1.47 3.04 -6.68; Si 5.35 -2.99 4.44; Mo 3.09 -2.11 -6.68; C -0.99 -1.45 7.52; C 1.76 0.10 7.55; Si -5.56 3.18 4.44; Si -1.90 -3.00 6.95; Si 3.56 0.10 6.94; C -0.99 1.65 7.58; Si -1.90 3.19 6.97; Mo 4.89 0.47 -6.65; C 1.76 -3.00 7.57; Mo 3.98 3.04 -6.68; Si 3.56 -3.00 6.94; C 1.74 3.17 7.58; C -3.70 0.10 7.55; Si 3.55 3.19 6.96; Mo -4.21 3.04 -6.68; Si -4.63 -1.45 6.95; Si -4.63 1.64 6.96; C 4.47 -1.45 7.52; C -3.69 -3.00 7.57; C 4.46 1.65 7.58; Mo 1.26 -0.81 -8.88; C -3.72 3.17 7.57; Mo -1.50 -0.83 -8.89; Mo 5.80 -2.09 -6.66; Mo 0.36 1.77 -8.92; Mo -2.38 1.75 -8.88; Mo 3.08 1.75 -8.88; Mo -0.59 -3.40 -8.93; Si -0.96 -1.45 9.42; Si 1.73 0.08 9.44; Si -0.96 1.61 9.50; Mo 2.14 -3.38 -8.89; Mo 3.96 -0.83 -8.88; Mo -4.20 -0.81 -8.88; C -0.05 0.07 9.95; Mo -3.31 -3.38 -8.88; Si 1.75 -2.97 9.49; Si -3.72 0.08 9.44; Si 1.77 3.19 9.48; C -0.05 -2.98 9.98; Mo -5.10 1.77 -8.91; C 2.70 -1.43 10.07; Si 4.49 -1.45 9.42; C -2.76 -1.43 10.07; Si -3.71 -2.97 9.49; Si 4.50 1.61 9.50; C -0.04 3.19 10.17; Si -3.69 3.19 9.48; C 2.65 1.63 10.20; C -2.80 1.63 10.20; Mo 4.87 -3.40 -8.92; Mo -0.51 0.48 -11.06; Mo 0.26 -2.10 -11.05; Mo 2.25 0.49 -11.12; C -5.51 0.07 9.95; Mo 1.23 3.03 -11.06; Mo -3.20 0.49 -11.12; Mo -1.47 3.04 -11.10; Mo -2.49 -2.09 -11.16; Mo 2.96 -2.09 -11.16; C 5.40 -2.98 9.98; C -5.49 3.19 10.17; Mo 4.94 0.48 -11.06; Mo 3.99 3.04 -11.10; Mo -4.23 3.03 -11.06; Mo 5.71 -2.10 -11.05"}, "run_times": ["relaxations with the learned potential PET-MAD, which propose the guest's sites, 3 runs (128 to 150 atoms): 97 to 176 s each on 16 vCPUs (AMD EPYC).", "r²SCAN relaxation, 14 runs (128 to 151 atoms): 177 to 596 s each on 8 vCPUs (AMD EPYC, Intel Xeon).", "r²SCAN single point, with a search for lower electronic states, in the DFT code, 8 runs (128 to 150 atoms): 340 to 1,460 s each on 16 vCPUs (AMD EPYC, Intel Xeon, Intel Xeon 6975P-C).", "r²SCAN single point, with a search for lower electronic states, in the DFT code, 3 runs (128 to 150 atoms): 37 to 99 s each on one H200.", "PBEsol stresses of the perfect crystal, for its lattice, in the DFT code (1 atoms): 5 s on 16 vCPUs (AMD EPYC).", "PBEsol single point, with a search for lower electronic states, in the DFT code (128 atoms): 359 s on 16 vCPUs (Intel Xeon 6975P-C).", "PBEsol single point, with a search for lower electronic states, in the DFT code, 3 runs (128 to 150 atoms): 18 to 75 s each on one H200.", "RPBE stresses of the perfect crystal, for its lattice, in the DFT code (1 atoms): 4 s on 16 vCPUs (AMD EPYC).", "RPBE single point, with a search for lower electronic states, in the DFT code (128 atoms): 289 s on 16 vCPUs (Intel Xeon 6975P-C).", "RPBE single point, with a search for lower electronic states, in the DFT code, 3 runs (128 to 150 atoms): 19 to 63 s each on one H200.", "PBEsol single point, with a search for lower electronic states, in the DFT code, 3 runs (150 to 151 atoms): 20 to 65 s each on one H100.", "RPBE single point, with a search for lower electronic states, in the DFT code, 3 runs (150 to 151 atoms): 23 to 71 s each on one H100.", "r²SCAN relaxation, 2 runs (150 atoms): 17 to 28 s each on one H200.", "r²SCAN relaxation, 3 runs (150 to 151 atoms): 610 to 1,095 s each on 16 vCPUs (AMD EPYC, AMD EPYC 9755, Intel Xeon 6975P-C).", "r²SCAN relaxation, 10 runs (150 to 151 atoms): 18 to 39 s each on one H100.", "r²SCAN single point, with a search for lower electronic states, in the DFT code, 6 runs (150 to 151 atoms): 74 to 96 s each on one H100."]}